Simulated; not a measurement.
{"property": "XPS core-level shifts at a defect", "host": "4H-SiC", "formula": "SiC", "space_group": "P6_3mc", "defect": "Ti on a site of Si", "symbol": "Ti_Si(0)", "charge": 0, "series": ["Core-level shifts of the host's atoms around a guest on a site of Si in 4H-SiC"], "method": "Every value is calculated by DFT, and not measured, in the plane-wave PAW program VASP 6.6.1. The cell has 160 sites, on a lattice from r²SCAN in our DFT code, with one mean-value k-point, a cutoff of 410 eV and the PAW files C, Si_GW and Ti_sv. The start is the lowest state of this charge in an earlier search of many sites, shapes and spins, in r²SCAN and HSE06. Its relaxation is in the meta-GGA r²SCAN, as a closed shell. That state's bonds, charges and core levels are used to choose at most three atoms, within 5.5 Å of the defect. On that structure, r²SCAN, the screened hybrid HSE06 and the GGA PBEsol give each one's binding energy as the difference of two total energies (ΔSCF), without and with a whole core hole. Its electron leaves the cell, the valence electrons relax, and the atoms and the other core electrons are held. The hole has no spin, and there is no spin–orbit coupling. Such an energy holds a constant of the PAW file, so only its shift is given, from a reference in the same supercell. Our own code aligns each cell with the perfect one by its far atoms' core levels, and takes out the potential of a charged defect's images, as Kumagai and Oba's point charges (Phys. Rev. B 89, 195205) in the crystal's calculated static permittivity. Bader charges are from critic2, with the smooth valence density summed in the whole density's basins, so they can differ from all-electron ones. The warm-ups start from neutral atoms' density, which in a charged cell draws a harmless warning from VASP's mixer (BRMIX).", "definitions": "A positive shift is to a higher binding energy. It's that between two peaks of one sample, with one Fermi level, in the limit of few defects. A defect that moves the Fermi level also moves all the peaks together, which isn't counted. A charged defect's own potential is counted, with no screening by free carriers or by a nearby defect of the other sign. The initial-state part is from the Kohn–Sham core level in the ground state, and the screening part is the rest, which is negative where the electrons screen the hole better than at the reference. The final state is the one that an SCF with a closed shell reached, and there are no satellites, widths or intensities. Few atoms lie beside a dilute defect, so a shift doesn't show that its peak could be seen. A small v is a vacancy.", "lab_check": "This method missed its lab check, whose mark was a mean miss of 25%. On 36 shifts of a host's atom with one or two known bonds changed, r²SCAN's mean miss was 0.63 eV, or 56% of the measured shifts' mean size (59% in HSE06 and 52% in PBEsol). Of the 34 that were measured at 0.3 eV or more, it gave 33 the right sign and 1 almost no shift, but it gave the smaller shift of Si–H in silicon the wrong sign. All are lines of O, C, Si, Ge or As, so no metal's line was checked, and none was measured at a lone defect in a bulk crystal. They are of the same bond at a surface, at an interface or in a film, where its strain, screening and charge differ. Our shift was too large in 13 of the 14 where our defect was charged (mostly O–H), and too small in 15 of the 22 where it was neutral. On 6 shifts between two forms of a guest, mostly in heavily doped or implanted samples, r²SCAN's mean miss was 2.55 eV (89%), with every sign right. Most of that miss is from two shifts in SiO₂ between forms of opposite charge, which it made about 2.5 times too large.", "known_error": "In our tests in r²SCAN, a cell about twice as large moved 35 shifts at 16 charged defects by a mean 0.02 eV (1.5% of their mean size) and at most 0.08, and 12 shifts at 6 neutral ones by a mean 0.04 eV (6%) and at most 0.15, at a deep defect in silicon. A cutoff of 600 eV with harder PAW files for the light elements moved 20 shifts by a mean 0.01 eV (0.7%). Like atoms' core levels in the perfect cells differ by up to 0.04 eV, and mostly by under 0.01, so a shift of under 0.1 eV means little. Searching 61 defects again, with three times the random moves, found a lower state at 7 of their 183 stable charges (4%).", "notes": ["Ti's own line isn't given, as this defect is the reference for Ti's other forms in this crystal."], "lines": [{"line": "C 1s", "atom": "C2", "which": "the C whose bonds the defect changes most, or one of several such, which is on or near a site of its own, 2.0 Å from the nearest part of the defect", "neighbours_in_r²SCAN": "3 Si at 1.86 to 1.87 Å and 1 Ti at 2.00 Å", "Bader_charge_in_r²SCAN_e": -2.51, "against": "the line of C on the same kind of site in the perfect crystal", "shift_eV": {"r²SCAN": -0.48, "HSE06": -0.47, "PBEsol": -0.45}, "shift_from_the_mean_line_of_all_its_sites_eV": {"r²SCAN": -0.5, "HSE06": -0.5, "PBEsol": -0.48}, "agreement_between_methods": "The three methods agree on the sign. They span 0.03 eV, or 6% of their mean size.", "parts_in_r²SCAN_eV": {"initial_state": -0.33, "screening": -0.15}, "alignment_and_images_included_in_r²SCAN_eV": 0.02, "reference_sites_in_r²SCAN": [{"is_this_atom's": true, "share": 0.5, "neighbours": "4 Si at 1.88 to 1.90 Å", "Bader_charge_e": -2.73, "shift_from_the_mean_eV": -0.03}, {"share": 0.5, "neighbours": "4 Si at 1.89 Å", "Bader_charge_e": -2.73, "shift_from_the_mean_eV": 0.03}]}, {"line": "C 1s", "atom": "C9", "which": "of the C at and around the defect, the one with the largest positive initial-state shift, which is on or near a site of its own, 3.1 Å from the nearest part of the defect", "neighbours_in_r²SCAN": "4 Si at 1.90 to 1.91 Å", "Bader_charge_in_r²SCAN_e": -2.73, "against": "the line of C on the same kind of site in the perfect crystal", "shift_eV": {"r²SCAN": 0.09, "HSE06": 0.1, "PBEsol": 0.08}, "shift_from_the_mean_line_of_all_its_sites_eV": {"r²SCAN": 0.12, "HSE06": 0.13, "PBEsol": 0.11}, "agreement_between_methods": "The three methods agree that it's within 0.1 eV of zero. They span 0.02 eV.", "parts_in_r²SCAN_eV": {"initial_state": 0.17, "screening": -0.08}, "alignment_and_images_included_in_r²SCAN_eV": 0.02, "reference_sites_in_r²SCAN": [{"share": 0.5, "neighbours": "4 Si at 1.88 to 1.90 Å", "Bader_charge_e": -2.73, "shift_from_the_mean_eV": -0.03}, {"is_this_atom's": true, "share": 0.5, "neighbours": "4 Si at 1.89 Å", "Bader_charge_e": -2.73, "shift_from_the_mean_eV": 0.03}]}], "structure_in_r²SCAN": {"shape": "One Ti lies on a 4-fold site of Si, with 4 C at 2.00 to 2.02 Å. The site of Si that holds Ti is of kind 1 of 2, which has 4 C at 1.88 to 1.89 Å in the perfect crystal.", "largest_force_eV_per_Å": 0.03, "triplet_above_the_closed_shell_at_this_structure_and_k_point_eV": 2.9, "nearest_and_most_shifted_atoms": {"columns": "atom, x, y and z (Å from the defect's middle), Bader charge (e), and initial-state shift (eV; C 1s and Si 2p) from its own site in the perfect crystal, or for one of the defect's own atoms from its reference", "rows": ["Ti1 0.000 0.000 0.000 +1.77 –", "C2 1.649 -0.952 -0.613 -2.51 -0.33", "C3 -0.001 1.904 -0.613 -2.51 -0.33", "C4 -1.652 -0.953 -0.613 -2.52 -0.34", "C5 0.001 -0.002 2.024 -2.52 -0.29", "Si6 -0.001 1.803 -2.478 +2.73 +0.01", "Si7 -1.563 -0.902 -2.478 +2.73 +0.01", "Si8 1.562 -0.903 -2.478 +2.73 +0.02", "C9 0.000 0.000 -3.071 -2.73 +0.17", "Si10 1.550 -2.685 0.055 +2.74 +0.00", "Si11 -1.551 2.685 0.055 +2.74 +0.00", "Si12 1.550 2.689 0.053 +2.74 +0.02", "Si13 3.105 -0.002 0.054 +2.74 +0.02", "Si14 -1.554 -2.688 0.053 +2.74 +0.01", "Si15 -3.105 -0.003 0.053 +2.74 +0.01", "Si16 -1.545 0.890 2.583 +2.73 +0.02", "C17 -0.001 -3.557 -0.572 -2.73 +0.04", "C18 -3.082 1.777 -0.572 -2.73 +0.04", "Si19 0.000 -0.001 -4.977 +2.73 +0.08"]}, "primitive_cell_Å": ["3.0779 0.0000 0.0000", "-1.5390 2.6655 0.0000", "0.0000 0.0000 10.0772"], "supercell_matrix": [[0, 4, 0], [2, -1, -1], [-5, -2, 0]], "nearest_image_Å": 12.3}, "run_times": ["r²SCAN relaxation in VASP, with core levels and a triplet's single point (160 atoms): 411 s on 16 vCPUs (AMD EPYC).", "r²SCAN relaxation of the perfect cell in VASP, with core levels and Bader charges (160 atoms): 369 s on 16 vCPUs (AMD EPYC).", "r²SCAN single point in VASP, and its Bader charges in critic2, 2 runs (160 atoms): 228 to 319 s each on 16 vCPUs (AMD EPYC).", "r²SCAN single points without a core hole and with each, in VASP, from a semilocal warm-up, 2 runs (160 atoms): 559 to 752 s each on 16 vCPUs (AMD EPYC).", "HSE06 single point without a core hole, in VASP, from a semilocal warm-up, 2 runs (160 atoms): 464 to 651 s each on 16 vCPUs (AMD EPYC).", "HSE06 single point with a core hole, in VASP, from a semilocal warm-up, 4 runs (160 atoms): 497 to 802 s each on 16 vCPUs (AMD EPYC).", "PBEsol single points without a core hole and with each, in VASP, from a semilocal warm-up, 2 runs (160 atoms): 249 to 370 s each on 16 vCPUs (AMD EPYC).", "PBEsol single point without a core hole, in VASP, from a semilocal warm-up (160 atoms): 72 s on 16 vCPUs (AMD EPYC)."]}